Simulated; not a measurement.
{"formula": "Ti4Cr2Ge3C3", "space_group": "C2/c", "property": "orbital make-up of the electronic states", "method": {"name": "r²SCAN, with Löwdin's projections of the states", "program": "our DFT code", "known_error": "In our tests on 61 crystals, our DFT code and VASP agreed within 0.05 eV on a centre and 1 point on a share nine times in ten, but another choice of orbitals often changes a share by 10 to 60% of itself, and typically moves a centre by 0.1 eV, or by 0.3 for an early metal's d and 0.7 for a metal's p."}, "notes": ["Our DFT code projects the states on free atoms' orbitals, made orthogonal by Löwdin's method, and our own script averages over energy, so counts and shares are approximate.", "A shell's centre is the mean energy of the middle 80% of its filled states, over all its element's atoms, and its marks are the means around their 10% and 90% points. Its count includes its share of the bonds, so a formally empty shell has one too.", "Energies are from the Fermi level, and states are counted down to −17 eV. A shell may have gaps between its marks, so its centre is a mean and needn't be a level. Weight in a distant band can pull a mark far out, and the centre too.", "Densities of states are of both spins, and are converged to about 5%, except beside narrow peaks and in dips. Those at the Fermi level are averaged over about 0.1 eV, so beside a steep edge they take in its tail.", "The rest of the states lies in shells that aren't named, such as most elements' outer s, or in no orbital, as between the atoms. Most metals' empty p shells aren't projected on, so their neighbours' counts and shares take in part of that weight.", "The remaining notes are on the crystal's structure and ground state.", "r²SCAN puts the magnetic metals Cr, Fe and Co too low in energy beside many of their compounds, so one that has been made can seem unstable, most of all where that element is among its competing phases.", "r²SCAN can give a metal moments that are too large, or that the real one lacks, and can choose the wrong order."], "structure": {"cell": {"a": 9.184, "b": 5.302, "c": 12.854, "beta": 103.81}, "sites": [["Ti", "8f", 0.1141, 0.0827, 0.0919], ["Ti", "8f", 0.219, 0.0834, 0.4082], ["Cr", "8f", 0.0551, 0.4165, 0.9147], ["Ge", "4e", 0, 0.8931, 0.25], ["Ge", "8f", 0.1546, 0.4287, 0.2499], ["C", "4c", 0.25, 0.25, 0], ["C", "8f", 0.083, 0.2508, 0.5]], "relaxed_in": "r²SCAN", "starting_structure": "a calculated one from the Open Quantum Materials Database"}, "values": {"filled_shells": {"Ti 3d": {"electrons_per_atom": 2.9, "centre_eV": -2.82, "lower_mark_eV": null, "upper_mark_eV": -0.4}, "Cr 3d": {"electrons_per_atom": 5.0, "centre_eV": -2.72, "lower_mark_eV": -6.1, "upper_mark_eV": -0.6}, "Ge 4s": {"electrons_per_atom": 1.4, "centre_eV": -8.96, "lower_mark_eV": -11.5, "upper_mark_eV": -4.8}, "Ge 4p": {"electrons_per_atom": 2.9, "centre_eV": -3.53, "lower_mark_eV": null, "upper_mark_eV": -1.4}, "C 2p": {"electrons_per_atom": 3.3, "centre_eV": -4.03, "lower_mark_eV": -5.6, "upper_mark_eV": -2.4}}, "states_at_the_fermi_level_per_eV_per_atom": 0.69, "mean_states_per_eV_per_atom_in_ranges_from_the_fermi_level": {"−1.5 to 0 eV": 0.41, "−0.3 to 0 eV": 0.47, "0 to 0.3 eV": 0.6, "0 to 1.5 eV": 0.62}, "shares_at_the_fermi_level_percent": {"Ti 3d": 54, "Cr 3d": 31, "Ge 4p": 8, "C 2p": 3, "Ge 4s": 1, "the rest": 3}, "states_at_the_fermi_level_per_eV_per_atom_of_its_element": {"Ti 3d": 1.12, "Cr 3d": 1.29, "Ge 4s": 0.027, "Ge 4p": 0.21, "C 2p": 0.081}}, "ground_state": {"method": "r²SCAN", "program": "our DFT code", "energy_above_hull_meV_per_atom": 52, "magnetic_order": "antiferromagnetic"}, "notes_on_the_results": {"notes": ["Part of Ti 3d lies far down, among the s bands, which pull its lower mark down to −7.4 eV, so that isn't given as a value.", "Part of Ge 4p lies far down, among the s bands, which pull its lower mark down to −7.9 eV, so that isn't given as a value.", "Within 1.5 eV of the Fermi level the density of states, per eV and atom and averaged over about 0.1 eV, is highest (0.79) at the upper end of that range. Within 1.5 eV of the Fermi level it is lowest (0.27) at −0.80 eV."]}, "run_times": {"this_property": ["Our DFT code, r²SCAN single point with density of states (24 atoms, 8×8×8 k-mesh, 15×15×15 k-mesh for the density of states, spin-polarised): 39 min on 16 vCPUs (Intel Xeon)."]}}